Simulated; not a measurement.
{"formula": "Bi2Ge3O9", "space_group": "P6_3/m", "property": "point defect", "of": {"defect": "Cl on O's site", "site": ["O", "6h", 0.0662, 0.7999, 0.25]}, "method": {"name": "r²SCAN supercell at one k-point, searched from several starting structures in PBEsol, corrected for its size, and set against HSE06's band edges", "program": "VASP 6.6.1, with our DFT code for the band edges and the permittivity, and pydefect 0.10.1 for the correction", "known_error": "Twenty donors' levels were 0.15 eV from measured ones on average, but the seven deeper than 0.1 eV were 0.4 off and the worst 1.4; formation energies were 0.5 eV off for Schottky and Frenkel pairs, nearly all in halides, and a like calculation of neutral oxygen vacancies was 0.8 eV off."}, "notes": ["Charges from +1 to −1 were calculated, in a supercell of 84 atoms whose images lie 9.9 Å apart. There, at one mean-value k-point, away from Γ, VASP relaxed eleven defect structures with PBEsol, and then, with r²SCAN, the best at each charge that the defect held. A relaxation stops, often at its first step in the second functional, once it is predicted to gain under 4 meV more in the first or 8 meV in the second, and that gain is counted. One that runs out of steps may have up to 50 meV left. The size correction (after Kumagai and Oba) uses a static permittivity of 8.5 to 11.9 by axis.", "Only the nearest neighbours are listed, so longer bonds may be left out. In such a compound of Bi, HSE06's gap may be too wide as well as too narrow, and the levels' depths err with it. The edges' error also passes into the formation energies of charged states, and of those with a shallow or localised carrier.", "The remaining notes are on the crystal's structure and ground state.", "With spin–orbit coupling a gap in r²SCAN is usually too narrow, so it needn't be nearer the real one than the gap without."], "caution": "Some of these results are doubtful; see the notes after them.", "structure": {"cell": {"a": 7.001, "c": 9.904}, "sites": [["Bi", "4f", "1/3", "2/3", 0.0265], ["Ge", "6h", 0.2915, 0.0745, 0.25], ["O", "6h", 0.0662, 0.7999, 0.25], ["O", "12i", 0.0787, 0.6507, 0.603]], "relaxed_in": "r²SCAN", "starting_structure": "a measured one from the Crystallography Open Database"}, "values": {"host_band_gap_eV": 4.53, "stable_charges": null, "transition_levels": [{"charges": "+1/0", "above_valence_band_eV": null, "below_conduction_band_eV": null}, {"charges": "0/-1", "above_valence_band_eV": null, "below_conduction_band_eV": null}], "formation_energy_with_fermi_level_at_valence_band_top_eV": {"+1": -0.62, "0": null, "-1": 5.91}, "formation_energy_with_fermi_level_in_mid_gap_eV": null, "growth_for_these_energies": {"favours_the_defect": "most", "chemical_potentials_from_elements_at_0_K_eV": {"Cl": -1.9, "O": -2.35}, "in_equilibrium_with": ["the phases into which the crystal would decompose, in its place", "elemental Bi", "solid GeO₂ from the Materials Project", "solid BiOCl from the Materials Project"]}, "unpaired_electrons": {"+1": 0, "0": 1, "-1": 0}}, "ground_state": {"method": "r²SCAN", "program": "our DFT code", "energy_above_hull_meV_per_atom": 21, "magnetic_order": "none"}, "notes_on_the_results": {"notes": ["Aligned by the mean electrostatic potential, HSE06's valence-band top lies 0.55 eV below r²SCAN's, and its conduction-band bottom 0.29 eV above r²SCAN's, whose gap is 3.69 eV with the supercell's settings. These values leave out spin–orbit coupling, which narrows the ground state's gap by 0.15 eV. Unless it is said below, a deep level stays put while those edges move, so its depth changes by that edge's shift.", "The charges' crossing (+1/−1) lies 3.26 eV above the valence-band top.", "At a charge of +1, it has 1 Ge at 2.14 Å, where O had 2 Ge at 1.76 Å, and lies 0.3 Å off the site, and one Ge atom has moved 1.0 Å away from the defect's site. At a charge of −1, it has 2 Ge at 2.55 to 2.61 Å, 3 O at 2.88 to 3.08 Å and 2 Bi at 3.04 to 3.34 Å, where O had 2 Ge at 1.76 Å, 3 O at 2.72 to 2.91 Å and 1 Bi at 3.32 Å, and lies 0.5 Å off the site, and 2 O atoms have moved 1.3 to 1.5 Å off their sites. At a charge of 0 the defect has the localised electron. 39% of its orbital is on one Ge, with 16% on one Cl and 33% in all on three O nearby. The Ge's 3 bonds to O, of 1.73 to 1.78 Å, lengthen by 0.06 Å, and its bond to Cl, of 2.14 Å, lengthens by 0.50 Å. The Ge moves 0.43 Å relative to those neighbours. A bond forms between one Ge and one O, which close from 3.08 to 2.06 Å.", "These energies put the crystal 21 meV per atom above its competing phases of other formulas, which is within the functional's error, so it is taken as level with them, which narrows the chemical potentials' range or fixes them.", "The following capture's numbers are only for information, and aren't settled, since the energy of one of its two charges isn't. At a charge of 0 the defect can capture a hole from the valence-band top, which frees 3.10 eV. The atoms then move, by 11.7 amu^½ Å in mass-weighted distance, and give 2.22 eV to phonons, so the emission peaks at 0.88 eV. Of that relaxation, 0.33 eV is the correction for the cell's size, mostly for the ions' polarisation beyond it. The motion and its forces are only those within the cell. By the forces that set off that motion, the phonons' mean energy is 34 meV, and so the Huang–Rhys factor is 65. That makes the band 0.65 eV wide at half its height in the cold, and 0.85 eV at 300 K. The two states' parabolas cross 0.09 eV up, which is the classical barrier to capture without light. Any error in HSE06's gap passes into these energies.", "It didn't settle on every site, so a lower one may have been missed.", "At a charge of 0 the electron is loosely trapped. In our tests such ones came out up to 1.1 eV deeper than in HSE06, so that charge's energy and levels aren't settled. That charge may be the lowest in mid-gap, so the energy there isn't settled.", "These numbers aren't settled, and are only for information. The charges that came out stable are +1, 0 and −1. With the Fermi level at the valence-band top, the formation energy came out at 2.49 eV at a charge of 0. A localised carrier's energy is from an orbital of the distorted cell without it, and moves with its band edge from r²SCAN to HSE06. Counted from the valence-band top, the runs put the level (+1/0) at 3.10 eV and the level (0/−1) at 3.42 eV. In mid-gap the formation energy came out at 1.65 eV.", "Cl₂ and O₂ are taken as no richer than at 1000 K and 1 bar, and all else is at 0 K. With the Fermi level less than 0.62 eV above the valence-band top its energy is below zero, so it would form until it had pushed the Fermi level back.", "The remaining notes are on the crystal's structure and ground state.", "Without spin–orbit coupling, a wide gap in r²SCAN of an oxide of Bi is typically within about 10% of the measured edge of absorption."]}, "run_times": {"this_property": ["Our DFT code, r²SCAN single point, 2 runs (28 atoms): 14 s (48 k-points) and 19 s (108 k-points) on 4 vCPUs.", "Our DFT code, HSE06 single point (28 atoms, 18 k-points): 51 s on 16 vCPUs (AMD EPYC).", "Our DFT code, r²SCAN single point with band energies (28 atoms, 48 k-points, bands at 4 k-points): 9 s on 4 vCPUs (Intel Xeon 6975P-C).", "Our DFT code, r²SCAN DFPT Γ-point phonons, permittivity and Born charges with their ground state (28 atoms, 48 k-points, 48-point k-mesh for the density and further k-points of its own for the field's response): 2.8 min on 4 vCPUs (AMD EPYC 9R05).", "pydefect, finite-size charge corrections, 13 runs: 2 to 4 s each on 4 vCPUs (AMD EPYC), summing to 41 s.", "Its runs, timed or not, include those on the perfect crystal, and any on an element, but not those behind its hull of competing phases."]}}